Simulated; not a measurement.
{"formula": "CsSrSbCl6", "space_group": "P312", "property": "band gap", "method": {"name": "HSE06, without phonons or spin–orbit coupling, but for the values that name the coupling", "program": "dft"}, "notes": ["HSE06's band edges were sought on its k-mesh, at points where the ground state's bands lie at or near their edges, and where its own levels pointed to a narrower gap. So a place that symmetry doesn't fix is usually taken from those bands, and is only rough.", "The change that spin–orbit coupling makes to the gap is from HSE06 made self-consistent with it.", "Coordinates of k are in the reciprocal axes of the conventional cell."], "values": {"band_gap_eV": 4.38, "gap_type": "indirect, but nearly direct", "valence_top_at": "near k = (0.67, −0.33, 0.33)", "conduction_bottom_at": "near k = (0.33, 0.33, 0.25)", "least_direct_gap_eV": 4.4, "least_direct_gap_at": "near k = (0.33, 0.33, 0.25)", "band_gap_with_spin_orbit_eV": 4.09, "least_direct_gap_with_spin_orbit_eV": 4.11}, "structure": {"cell": {"a": 7.307, "c": 7.203}, "sites": [["Cs", "1a", 0, 0, 0], ["Sr", "1d", "1/3", "2/3", 0.5], ["Sb", "1f", "2/3", "1/3", 0.5], ["Cl", "6l", 0.3877, 0.0224, 0.716]], "relaxed_in": "r²SCAN+rVV10", "starting_structure": "a calculated one from the Alexandria database"}, "ground_state": {"method": "r²SCAN+rVV10", "program": "dft", "energy_above_hull_meV_per_atom": 89, "band_gap_eV": 3.81, "band_gap_with_spin_orbit_eV": 3.53, "magnetic_order": "none"}, "notes_on_the_results": {"on_the_method": {"known_error": "In our tests on ten ionic halides to which it gave 4 to 6 eV, HSE06 was 1.1 to 2.6 eV narrower than the measured band gap."}}, "run_times": {"this_property": ["HSE06 single point with band energies, 2 runs (9 atoms): 13 s (12 k-points, bands at 2 k-points) and 47 s (3×3×3 k-mesh, bands at 4 k-points) on 16 vCPUs (Intel Xeon).", "HSE06+SOC single point with band energies (9 atoms, 12 k-points, bands at 2 k-points): 74 s on 16 vCPUs (AMD EPYC).", "Together these used 36 vCPU-minutes."]}}